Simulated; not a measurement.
{"formula": "VCo9Al2", "space_group": "P4/mmm", "property": "magnetocrystalline anisotropy and orbital moments", "method": {"name": "r²SCAN with spin–orbit coupling, in the projected form, by second variation, summed by tetrahedra, without the spins' canting", "program": "dft", "known_error": "On 20 ferromagnetic metals in our tests, given their measured structures and orders, it had the measured easy direction for 16 and the anisotropy constant within a factor of two for 10, but another order can reverse its sign. r²SCAN has no unique form for spins that can tilt. On 60 random magnets with small cells, in the DFT code but with smearing, older PAW data and coarser k-meshes, the spin–orbit part in its multicollinear form, which we trust less, differed from the projected form's by a median of 21%, and had the other sign for 6."}, "notes": ["In the calculated order, spins are opposed in all of the Co4–V pairs at 2.50 Å and in all of the Co1–V pairs at 2.52 Å. An element's sites are numbered as they come in the structure. The real crystal's pattern can be another.", "The anisotropy field is 2K/M, the magnetic hardness is √(K/μ₀M²), and the bound on the energy product is for a coercivity as large as that field.", "The anisotropy is for 0 K, and includes the dipolar energy. We haven't tested the orbital moments against measurements.", "The remaining notes are on the crystal's structure and ground state.", "r²SCAN puts the magnetic metals Cr, Fe and Co too low in energy beside many of their compounds, so one that has been made can seem unstable, most of all where that element is among its competing phases.", "r²SCAN can give a metal moments that are too large, or that the real one lacks, and can choose the wrong order."], "structure": {"cell": {"a": 3.567, "c": 10.697}, "sites": [["V", "1a", 0, 0, 0], ["Co", "1c", 0.5, 0.5, 0], ["Co", "2e", 0, 0.5, 0.5], ["Co", "2h", 0.5, 0.5, 0.3307], ["Co", "4i", 0, 0.5, 0.1631], ["Al", "2g", 0, 0, 0.332]], "relaxed_in": "r²SCAN", "starting_structure": "a guess, made by putting other elements into another crystal's structure, and relaxing or resizing it with learned potentials"}, "values": {"anisotropy_constant_MJ_per_m3": 0.36, "anisotropy_energy_meV_per_magnetic_atom": 0.03, "easy_axis": "c", "direction_is_clear_of_the_k_point_error": true, "anisotropy_field_T": 0.92, "magnetic_hardness_parameter": 0.69, "bound_on_the_energy_product_kJ_per_m3": 188, "spin_magnetisation_T": 0.97, "orbital_moments_μB": {"spins along c": {"V": -0.02, "Co1": 0.054, "Co2": 0.065, "Co3": 0.062, "Co4": 0.059}, "spins along a": {"V": -0.016, "Co1": 0.054, "Co2": 0.063, "Co3": 0.063, "Co4": 0.058}}}, "ground_state": {"method": "r²SCAN", "program": "dft", "energy_above_hull_meV_per_atom": 120, "magnetic_order": "ferrimagnetic"}, "notes_on_the_results": {"notes": ["Spin–orbit coupling is added to the collinear state by second variation. In r²SCAN the spin moments within atomic spheres are V −1.37, Co1 1.42, Co2 1.58, Co3 1.59, Co4 1.48, Al −0.06 μB. The magnetic atoms are taken to be those of V, Co1, Co2, Co3 and Co4.", "The easy axis is c. Spins at right angles to it, along a, cost 0.0302 meV per magnetic atom more, so K = 0.356 MJ/m³, to within about 0.065 from the k-points and how they are summed.", "In meV per magnetic atom, the energy along a less that along c is made of +0.043 from spin–orbit coupling in second variation with smearing, −0.011 from removing the smearing and −0.001 from the dipolar fields between the atoms (without a sample's shape). Half the change in each element's spin–orbit energy is V +0.001, Co +0.042, Al +0.000. That splits what two elements cause together equally between them, and would add up to the first part if second order were exact.", "Orbital moments are means over a site's atoms, projected on orthogonalised (Löwdin) atomic orbitals, in second variation, and positive where parallel to the atom's spin.", "The dipolar part is summed over the spin density of the run without spin–orbit coupling. It leaves out each atom's field on itself, taking an atom to be all the points that lie nearest to it.", "In its projected form, r²SCAN sees the spin density only along the direction that is being tested, so a tilt of the spins away from that direction has no exchange field. Symmetry lets the spins cant when they lie along some of these directions. The projected form leaves out the energy of that canting, which can exceed the whole anisotropy, and reverse its sign.", "The finest k-mesh has 7,776 points. The directions' energies are summed on it by tetrahedra, which have no smearing but converge more slowly with the k-mesh. The density, the spin and orbital moments and the elements' shares have a Gaussian smearing of 0.1 eV. The PAW data and the cutoff, of 561 eV, are the defaults of the DFT code."]}, "run_times": {"this_property": ["r²SCAN single point (12 atoms, 288 k-points, spin-polarised): 38 s on 4 vCPUs (Intel Xeon).", "NumPy and SciPy, dipolar sum over the spin density: 6 s on 4 vCPUs (Intel Xeon).", "r²SCAN single point with force-theorem magnetic anisotropy, continued from the converged state, 2 runs (12 atoms, 288 k-points, spin-polarised): 3.9 min (2,304-point k-mesh for the non-self-consistent bands) and 7.2 min (7,776-point k-mesh for the non-self-consistent bands) on 4 vCPUs (Intel Xeon).", "Together these used 47 vCPU-minutes."]}}